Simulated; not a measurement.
{"formula": "CsZnPO4", "space_group": "Pna2_1", "property": "Pockels effect", "method": {"name": "r²SCAN perturbation theory for χ⁽²⁾, the Raman tensors, the Born charges and the vibrations at Γ, in a clamped cell at 0 K and at low optical frequency", "program": "The DFT code, with our own scripts for combining those by Veithen, Gonze and Ghosez's formula", "known_error": "In our tests of χ⁽²⁾, from which the electrons' part follows, on 17 crystals with gaps over 1.5 eV in r²SCAN, a main entry was typically 15% from the one measured with infrared light and at worst 3 times it, in NaNO₂, and small entries were far rougher."}, "notes": ["The electrons' response keeps r²SCAN's own gap, which is about 4.8 eV on its k-mesh, though a mesh can miss the band edges. The electrons' part of r doesn't rest on the vibrations, and is given for its own best directions.", "r²SCAN can make the gap of an oxide of Zn far too narrow and the electrons' response too large, as in our tests it made ZnO's d₃₃ three times what Zu et al. (arXiv:2304.14532) measured.", "The remaining notes are on the crystal's structure and ground state.", "The gap in r²SCAN is typically 20 to 30% too narrow, by our tests."], "caution": "Some of these results are doubtful; see the notes after them.", "structure": {"cell": {"a": 9.387, "b": 9.269, "c": 5.406}, "sites": [["Cs", "4a", 0.0033, 0.2061, 0], ["Zn", "4a", 0.174, 0.5852, 0.0056], ["P", "4a", 0.1923, 0.4134, 0.5068], ["O", "4a", 0.0306, 0.3928, 0.5098], ["O", "4a", 0.2361, 0.7757, 0.105], ["O", "4a", 0.2362, 0.5411, 0.6743], ["O", "4a", 0.2449, 0.4447, 0.2411]], "relaxed_in": "r²SCAN", "starting_structure": "a calculated one from the Materials Project"}, "values": {"largest_r_pm_per_V": null, "largest_n3r_pm_per_V": null, "largest_n3r_over_the_permittivity_along_the_field_pm_per_V": null, "largest_electrons_part_pm_per_V": 0.64, "refractive_indices_for_light_polarised": {"along a": 1.605, "along b": 1.609, "along c": 1.619}}, "ground_state": {"method": "r²SCAN", "program": "dft", "energy_above_hull_meV_per_atom": 0, "magnetic_order": "none"}, "notes_on_the_results": {"notes": ["No r is given. A vibration at Γ is imaginary, at 30i cm⁻¹, so in r²SCAN the crystal would distort, unless zero-point motion or heat holds it. The ions' response is given only at a minimum. That vibration's kinetic energy is 58% O and 31% Cs. Moving the atoms along the vibration at 30i cm⁻¹ would lower the space group to P2_1."]}, "run_times": {"this_property": ["r²SCAN DFPT Raman tensors and χ⁽²⁾ with their ground state (28 atoms, 12 k-points, 36-point k-mesh for the density and further k-points of its own for the field's response): 74 s on 16 vCPUs (AMD EPYC).", "r²SCAN DFPT Γ-point phonons, permittivity and Born charges with their ground state (28 atoms, 24 k-points, further k-points of its own for the field's response): 2.7 min on 16 vCPUs (Intel Xeon).", "Together these used 63 vCPU-minutes."]}}